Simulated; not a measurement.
{"series": "Loss of a proton from Bi(III) with 1 × sulfate, at a net charge of q", "what_changes": "the net charge q, by protons", "about": "These values are gathered from the members' own records, and the series may have further members that aren't given here. A pair of members is compared in the methods that have both. The methods disagree on it if two put it in opposite orders, each by more than any stated margin, and it's otherwise too close to tell if one is within that margin. Signs are counted likewise. A percentage is null where the mean size is within the margin. Agreement between methods doesn't show that they're right.", "quantities": [{"quantity": "pKa, with 12 outer waters", "methods_and_checks": ["Single points in def2-TZVPD and SMD water, with any CCSD(T) in a local approximation (DLPNO) and near its basis limit, on B3LYP-D4's structures and vibrations of the lowest forms that a learned potential proposed, at 25 °C. Any CCSD(T) has ωB97M-V's outer waters. All methods share their arrangements, which scatter by about 6 kJ/mol a solute, so small differences between members may be chance. Against 183 pKa values of complexes and oxoacids that were measured, or follow from measured constants, ωB97M-V's values with 12 outer waters were 1.6 powers of ten off on average (26% of their mean size), with a mean error of −0.3. The other methods' average misses were: PBE0-D3(BJ) 2.2, r²SCAN-D4 2.6, CCSD(T) 2.1 (on 81). Between like-charged cases that differ only in the ion or the ligand, the 1548 changes were off by 55% of their measured mean size, and 90% of the 1221 of a power of ten or more had the right sign. Within one oxidation state, the 563 changes were off by 80% of their measured mean size, and 85% of the 362 of a power of ten or more had the right sign. The check of ωB97M-V, whose marks were 2 powers of ten, 50% and 85%, was missed. "], "members": [{"member": "q = +2", "note": "[Bi(HSO₄)(H₂O)₇]²⁺ ⇌ [Bi(SO₄)(H₂O)₆]⁺ + H₂O + H⁺.", "ωB97M-V": -3.8, "PBE0-D3(BJ)": -6.9, "r²SCAN-D4": -5.8, "CCSD(T)": -4.7}, {"member": "q = +1", "note": "[Bi(SO₄)(H₂O)₆]⁺ + H₂O ⇌ [Bi(SO₄)(OH)(H₂O)₆] + H⁺.", "ωB97M-V": 2.2, "PBE0-D3(BJ)": 2.8, "r²SCAN-D4": 0.8}], "agreement": {"margin": 0.5, "all methods": {"on_each_member's_sign": {"agree": 2, "disagree": 0}, "on_each_pair's_order": {"agree": 1, "disagree": 0}}, "PBE0-D3(BJ) against ωB97M-V": {"on_each_member's_sign": {"agree": 2, "disagree": 0}, "on_each_pair's_order": {"agree": 1, "disagree": 0}, "mean_difference": -1.25, "mean_absolute_difference_as_percent_of_the_mean_size": 61.7, "mean_absolute_difference_in_changes_between_members_as_percent_of_their_mean_size": 61.7}, "r²SCAN-D4 against ωB97M-V": {"on_each_member's_sign": {"agree": 2, "disagree": 0}, "on_each_pair's_order": {"agree": 1, "disagree": 0}, "mean_difference": -1.7, "mean_absolute_difference_as_percent_of_the_mean_size": 56.7, "mean_absolute_difference_in_changes_between_members_as_percent_of_their_mean_size": 10.0}}}, {"quantity": "pKa, with no outer waters", "methods_and_checks": ["Single points in def2-TZVPD and SMD water, with any CCSD(T) in a local approximation (DLPNO) and near its basis limit, on B3LYP-D4's structures and vibrations of the lowest forms that a learned potential proposed, at 25 °C. Each species' form was chosen by ωB97M-V, allowing for outer waters, and so needn't be its lowest without them, or in another method. Against 184 pKa values of complexes and oxoacids that were measured, or follow from measured constants, ωB97M-V's values with no outer waters were 3.7 powers of ten off on average (61% of their mean size), with a mean error of −1.6. The other methods' average misses were: PBE0-D3(BJ) 3.7, r²SCAN-D4 3.6, LC-ωPBE-D3(BJ) 3.8, CCSD(T) 4.3 (on 98). Between like-charged cases that differ only in the ion or the ligand, the 1583 changes were off by 91% of their measured mean size, and 87% of the 1256 of a power of ten or more had the right sign. Within one oxidation state, the 564 changes were off by 118% of their measured mean size, and 85% of the 363 of a power of ten or more had the right sign. The check of ωB97M-V, whose marks were 2 powers of ten, 50% and 85%, was missed. "], "members": [{"member": "q = +2", "note": "[Bi(HSO₄)(H₂O)₇]²⁺ ⇌ [Bi(SO₄)(H₂O)₆]⁺ + H₂O + H⁺.", "ωB97M-V": -6.8, "PBE0-D3(BJ)": -5.0, "r²SCAN-D4": -5.2, "LC-ωPBE-D3(BJ)": -5.1, "CCSD(T)": -6.1}, {"member": "q = +1", "note": "[Bi(SO₄)(H₂O)₆]⁺ ⇌ [Bi(SO₄)(OH)(H₂O)₅] + H⁺.", "ωB97M-V": -0.1, "PBE0-D3(BJ)": 3.2, "r²SCAN-D4": 1.8, "LC-ωPBE-D3(BJ)": 2.8, "CCSD(T)": 1.5}], "agreement": {"margin": 0.5, "all methods": {"on_each_member's_sign": {"agree": 1, "disagree": 0, "too_close_to_tell": 1}, "on_each_pair's_order": {"agree": 1, "disagree": 0}}, "PBE0-D3(BJ) against ωB97M-V": {"on_each_member's_sign": {"agree": 1, "disagree": 0, "too_close_to_tell": 1}, "on_each_pair's_order": {"agree": 1, "disagree": 0}, "mean_difference": 2.55, "mean_absolute_difference_as_percent_of_the_mean_size": 73.9, "mean_absolute_difference_in_changes_between_members_as_percent_of_their_mean_size": 22.4}, "r²SCAN-D4 against ωB97M-V": {"on_each_member's_sign": {"agree": 1, "disagree": 0, "too_close_to_tell": 1}, "on_each_pair's_order": {"agree": 1, "disagree": 0}, "mean_difference": 1.75, "mean_absolute_difference_as_percent_of_the_mean_size": 50.7, "mean_absolute_difference_in_changes_between_members_as_percent_of_their_mean_size": 4.5}, "LC-ωPBE-D3(BJ) against ωB97M-V": {"on_each_member's_sign": {"agree": 1, "disagree": 0, "too_close_to_tell": 1}, "on_each_pair's_order": {"agree": 1, "disagree": 0}, "mean_difference": 2.3, "mean_absolute_difference_as_percent_of_the_mean_size": 66.7, "mean_absolute_difference_in_changes_between_members_as_percent_of_their_mean_size": 17.9}, "CCSD(T) against ωB97M-V": {"on_each_member's_sign": {"agree": 1, "disagree": 0, "too_close_to_tell": 1}, "on_each_pair's_order": {"agree": 1, "disagree": 0}, "mean_difference": 1.15, "mean_absolute_difference_as_percent_of_the_mean_size": 33.3, "mean_absolute_difference_in_changes_between_members_as_percent_of_their_mean_size": 13.4}}}]}